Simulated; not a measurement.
{"formula": "CdSe2O5", "space_group": "C2/c", "property": "electric field gradients and quadrupole couplings", "method": {"name": "r²SCAN", "program": "dft", "known_error": "In our tests on 74 crystals, 83 quadrupole couplings of various elements lay typically 10% from the measured ones, and within 25% four times in five, though small ones can be far off."}, "notes": ["The gradients are for atoms at rest. Vzz is the tensor's principal value of largest size. A coupling is the size of eQVzz/h, for the isotope's tabulated quadrupole moment Q (Stone, IAEA, INDC(NDS)-0833, 2021). A site's number counts its element's sites in the structure's order.", "The remaining notes are on the crystal's structure and ground state.", "The gap in r²SCAN is typically 20 to 30% too narrow, by our tests."], "values": {"sites": {"Cd": {"Vzz_1e21_V_per_m2": 2.33, "asymmetry": 0.7}, "Se": {"Vzz_1e21_V_per_m2": -37.4, "asymmetry": 0.5}, "O1": {"Vzz_1e21_V_per_m2": 16.6, "asymmetry": 0.54, "Vzz_axis": "at 21° to its shortest bond (to Se)", "isotope": "17O", "quadrupole_coupling_size_MHz": 10.3, "highest_NQR_line_MHz": 2.94}, "O2": {"Vzz_1e21_V_per_m2": 13.5, "asymmetry": 0.28, "Vzz_axis": "towards a neighbouring Se", "isotope": "17O", "quadrupole_coupling_size_MHz": 8.36, "highest_NQR_line_MHz": 2.47}, "O3": {"Vzz_1e21_V_per_m2": 13.6, "asymmetry": 0.41, "Vzz_axis": "towards a neighbouring Se", "isotope": "17O", "quadrupole_coupling_size_MHz": 8.4, "highest_NQR_line_MHz": 2.44}}}, "structure": {"cell": {"a": 8.116, "b": 11.36, "c": 6.063, "beta": 119.63}, "sites": [["Cd", "4e", 0, 0.0869, 0.25], ["Se", "8f", 0.1449, 0.3576, 0.1197], ["O", "4e", 0, 0.4149, 0.25], ["O", "8f", 0.1596, 0.0657, 0.6826], ["O", "8f", 0.2002, 0.2212, 0.2302]], "relaxed_in": "r²SCAN", "starting_structure": "a measured one from the Crystallography Open Database"}, "ground_state": {"method": "r²SCAN", "program": "dft", "energy_above_hull_meV_per_atom": 0, "magnetic_order": "none"}, "notes_on_the_results": {"notes": ["By Löwdin's projections, O1's p orbital along the axis of Vzz holds 1.34 electrons, and the two across it 1.80 each on average; O2's p orbital along the axis of Vzz holds 1.44 electrons, and the two across it 1.81 each on average; O3's p orbital along the axis of Vzz holds 1.42 electrons, and the two across it 1.80 each on average. These counts move charge from anions to cations, so they compare only between sites with like neighbours, and to about 0.03 electron. In our tests such counts followed large changes of a gradient, but not always those of about 10%."]}, "run_times": {"this_property": ["r²SCAN single point with electric field gradients (16 atoms, 160 k-points): 8 s on 16 vCPUs (AMD EPYC).", "r²SCAN single point (16 atoms, 160 k-points): 12 s on 16 vCPUs (AMD EPYC).", "Together these used 5.3 vCPU-minutes."]}}